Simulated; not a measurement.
{"formula": "LiTiIrSi", "space_group": "F-43m", "property": "effective masses", "method": {"name": "r²SCAN without spin–orbit coupling or phonons, as the bare bands' conductivity masses, averaged over each edge's carriers at 300 K", "program": "The DFT code and BoltzTraP2 26.3.1", "known_error": "In our tests against HSE06 with spin–orbit coupling, r²SCAN's mean masses were 8% off for the electrons of 12 semiconductors and 13% off for the holes of nine, which were mostly too light."}, "notes": ["The distance to the next band is the least at one k-point, among the states within 0.1 eV of the edge.", "Spin–orbit coupling on its heavy atoms can change the masses markedly.", "Spin–orbit coupling splits a degenerate valence top, and in our tests on nine cubic crystals made the holes' density-of-states mass 1.8 times lighter.", "The remaining notes are on the crystal's structure and ground state.", "In an intermetallic compound, boride, carbide or silicide of a transition metal, the gap in r²SCAN can be too wide as well as too narrow."], "values": {"electron_mass_mₑ": 0.73, "electron_density_of_states_mass_mₑ": 1.5, "effective_density_of_conduction_states_at_300_K_per_cm3": 4.5e+19, "conduction_bottom_at": "X", "distance_to_the_next_conduction_band_eV": 0.79, "hole_mass_mₑ": 0.99, "hole_density_of_states_mass_mₑ": 4.4, "effective_density_of_valence_states_at_300_K_per_cm3": 2.3e+20, "valence_top_at": "L", "distance_to_the_next_valence_band_eV": 0.0}, "structure": {"cell": {"a": 5.955}, "sites": [["Li", "4a", 0, 0, 0], ["Ti", "4c", 0.25, 0.25, 0.25], ["Ir", "4b", 0.5, 0.5, 0.5], ["Si", "4d", 0.75, 0.75, 0.75]], "relaxed_in": "r²SCAN", "starting_structure": "a calculated one from the Open Quantum Materials Database"}, "ground_state": {"method": "r²SCAN", "program": "dft", "energy_above_hull_meV_per_atom": 0, "magnetic_order": "none"}, "notes_on_the_results": {"notes": ["Two bands meet at the valence top, to within 5 meV."]}, "run_times": {"this_property": ["r²SCAN single point with band energies, 6 runs (4 atoms, 6×6×6 k-mesh): from 7 s (bands at 45 k-points) to 11 s (bands at 320 k-points) on 4 vCPUs (Intel Xeon), summing to 57 s.", "BoltzTraP2, band interpolation and Boltzmann transport (4 atoms, 4 bands, 638 irreducible k-points): 56 s on 4 vCPUs (AMD EPYC).", "Together these used 7.5 vCPU-minutes."]}}